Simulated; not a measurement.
{"formula": "C12H12Eu2O16", "space_group": "P-1", "property": "relaxed structure and formation energy", "method": {"name": "r²SCAN+rVV10", "program": "dft", "known_error": "On molecular and organic crystals with hydrogen in our tests, none with a Hubbard U, it put 14 formation energies 0.1 eV per atom below their measured enthalpies, and made volumes 5% too small, on average. Its competing phases and elements may have used one too. Put on one zero, their energies agreed within 0.13 meV per atom in nine of ten, but about one magnetic run in fifty ended in another state."}, "notes": ["The hull is built from a list of measured and predicted phases of these elements, in the same method. Most of those were relaxed by a learned potential and then loosely by DFT, which in a few left the potential's cell as it was.", "The formula unit of a net moment is EuH₆C₆O₈.", "The formation energy leaves out zero-point energy, which matters with so much hydrogen.", "An organic compound can lie far above the hull and still keep, since its bonds change only over high barriers.", "The groups are judged by their atoms' distances, and leave out bonds to metals.", "A label such as H1 counts that element's sites, in the structure's order.", "Our list of phases has no other structure of this formula, so none was compared.", "r²SCAN puts Eu's filled 4f levels too high, which narrows the gap of a compound of divalent Eu or closes it, and its volume can be 5% too small. It also binds trivalent Eu too weakly, by about 0.6 eV for each Eu atom beyond its usual error, in our test against measurement.", "Beside the open 4f shell of trivalent Ce, Eu or Yb, the gap in r²SCAN+rVV10 usually opens at the 4f levels, and was 4 to 8 times too narrow in our tests on five oxides.", "r²SCAN+rVV10 can choose the wrong magnetic order, or give one to a crystal that really has none."], "caution": "Some of these results are doubtful; see the notes after them.", "values": {"formation_energy_eV_per_atom": -1.14, "energy_above_hull_meV_per_atom": 105, "cohesive_energy_eV_per_atom": 5.21, "band_gap_eV": 0.55, "gap_is_direct": false, "least_direct_gap_eV": 0.57, "density_g_per_cm3": 2.77, "volume_Å3_per_atom": 10.21, "magnetic_order": "ferromagnetic", "kind_of_order_is_decided_in_this_method": false, "net_moment_μB_per_formula_unit": 6.0, "covalent_groups_of_non_metals_per_formula_unit": {"C10H2O8": 1, "H2O": 4, "CHO2": 2}, "dimensions_of_bonding": 2, "is_polar": false, "nearest_neighbours_Å": {"H–O": 0.97, "H–C": 1.08, "C–O": 1.25, "C–C": 1.39, "Eu–O": 2.37}, "neighbours": {"Eu": "9 O at 2.37 to 2.57 Å", "H1 and H5": "1 C at 1.08 to 1.10 Å", "H2 and H3": "1 O at 0.98 to 0.99 Å, facing 1 O at 1.70 to 1.74 Å (O–H···O 172 to 179°)", "H4 and H6": "1 O at 0.97 Å, facing 1 O at 1.82 to 1.83 Å (O–H···O 156 to 169°)", "C1 and C4": "2 O at 1.26 to 1.27 Å (120 to 122° apart) and 1 C at 1.49 to 1.50 Å", "C2": "1 H at 1.10 Å and 2 O at 1.25 and 1.27 Å (O–C–O 121°)", "C3": "1 H at 1.08 Å and 2 C at 1.39 Å (C–C–C 120°)", "C5 and C6": "3 C at 1.39 to 1.50 Å", "O1, O2, O6, O7 and O8": "1 C at 1.25 to 1.27 Å and 1 Eu at 2.39 to 2.53 Å", "O3": "1 C at 1.26 Å and 2 Eu at 2.38 and 2.57 Å", "O4 and O5": "2 H at 0.97 to 0.99 Å (105 to 109° apart) and 1 Eu at 2.37 to 2.38 Å"}, "shortest_distances_of_other_pairs_Å": {"Eu–C": 2.79}, "lowest_mixture_of_other_formulas": [{"formula": "H2O", "space_group": "R-3", "share_of_atoms": 0.429, "formation_energy_eV_per_atom": -1.067, "structure_is_from": "the Materials Project"}, {"formula": "Eu2(CO3)3", "space_group": "C2", "share_of_atoms": 0.333, "formation_energy_eV_per_atom": -2.217, "structure_is_by_analogy": true}, {"formula": "C", "share_of_atoms": 0.202}, {"formula": "CO2", "space_group": "Pa-3", "share_of_atoms": 0.036, "formation_energy_eV_per_atom": -1.384, "structure_is_from": "the Materials Project"}], "energy_above_that_mixture_meV_per_atom": 105}, "measured": ["Measured at an unlisted temperature: a = 6.036 Å, b = 8.734 Å, c = 9.488 Å, α = 64.76°, β = 77.76° and γ = 85.89° (Shi et al., Dalton transactions, 2018; COD 7048175). The relaxed volume is 3.0% smaller. In the measured cell, the relaxed fractional coordinates put every atom but H within 0.14 Å of its measured place, and every H within 0.53 Å. A measured place of H is often rough, above all where it was found with X-rays, which hardly see H and put it too near the atom that it is bonded to.", "Measured: volume 10.53 Å³/atom (296 K, diffraction)."], "structure": {"cell": {"a": 5.94, "b": 8.694, "c": 9.442, "alpha": 64, "beta": 78.25, "gamma": 86.85}, "sites": [["Eu", "2i", 0.0534, 0.251, 0.1603], ["H", "2i", 0.1404, 0.3224, 0.643], ["H", "2i", 0.164, 0.8597, 0.0468], ["H", "2i", 0.2844, 0.9408, 0.5265], ["H", "2i", 0.3462, 0.7391, 0.0108], ["H", "2i", 0.3163, 0.7872, 0.3153], ["H", "2i", 0.4112, 0.9357, 0.662], ["C", "2i", 0.2589, 0.3697, 0.3364], ["C", "2i", 0.2483, 0.9164, 0.27], ["C", "2i", 0.297, 0.4015, 0.5811], ["C", "2i", 0.3142, 0.4132, 0.8345], ["C", "2i", 0.384, 0.4364, 0.4211], ["C", "2i", 0.4118, 0.4646, 0.6603], ["O", "2i", 0.0738, 0.2822, 0.4081], ["O", "2i", 0.119, 0.959, 0.1701], ["O", "2i", 0.1575, 0.4977, 0.8769], ["O", "2i", 0.1996, 0.7893, 0.9876], ["O", "2i", 0.2739, 0.8979, 0.6425], ["O", "2i", 0.3027, 0.0202, 0.32], ["O", "2i", 0.3469, 0.4052, 0.1904], ["O", "2i", 0.3707, 0.2726, 0.9366]], "relaxed_in": "r²SCAN+rVV10", "before_relaxation": {"source": "a measured one from the Crystallography Open Database", "space_group": "P-1", "cell": {"a": 6.036, "b": 8.734, "c": 9.488, "alpha": 64.76, "beta": 77.76, "gamma": 85.89}, "sites": [["Eu", "2i", 0.0604, 0.2536, 0.1605], ["H", "2i", 0.1664, 0.3405, 0.6302], ["H", "2i", 0.1894, 0.8324, 0.0445], ["H", "2i", 0.2724, 0.9522, 0.5461], ["H", "2i", 0.2768, 0.6963, 0.0308], ["H", "2i", 0.3202, 0.8097, 0.3013], ["H", "2i", 0.3531, 0.9588, 0.6497], ["C", "2i", 0.2617, 0.3792, 0.3308], ["C", "2i", 0.2618, 0.926, 0.2605], ["C", "2i", 0.2997, 0.4046, 0.5781], ["C", "2i", 0.3114, 0.4115, 0.8339], ["C", "2i", 0.3866, 0.4412, 0.418], ["C", "2i", 0.4117, 0.4634, 0.6599], ["O", "2i", 0.0845, 0.2885, 0.4029], ["O", "2i", 0.1241, 0.9588, 0.1708], ["O", "2i", 0.1639, 0.502, 0.8772], ["O", "2i", 0.1913, 0.7782, 0.9893], ["O", "2i", 0.2626, 0.8977, 0.6435], ["O", "2i", 0.3091, 0.0295, 0.3108], ["O", "2i", 0.3396, 0.4214, 0.1835], ["O", "2i", 0.3603, 0.2701, 0.9321]]}}, "notes_on_the_results": {"notes": ["DFT reaches this structure both by itself and after a learned potential has taken the relaxation's first steps. No distortion of lower symmetry was looked for, except any that an order of spins or orbitals brings, so the crystal may be unstable against one.", "The lowest orders that were compared lie within 1 meV per magnetic atom of each other, so in this method the crystal would order only below about 10 K, if at all, unless other pairs of spins couple more strongly.", "Through its 9 O, Eu shares an edge with 1 Eu. That count leaves out C.", "The strongest bonds, judged by their lengths, form layers, and the shortest contact between those is H–O at 1.70 Å. Between atoms other than H it is O–O at 2.68 Å.", "The formation energy is relative to distorted bcc Eu (antiferromagnetic in r²SCAN+rVV10), H₂ molecules, graphite and O₂ molecules.", "The relaxed crystal is itself among the listed phases, and the Materials Project or the COD lists a sample in its space group.", "Its Eu has a moment of about 6 μB, which marks it as trivalent, or nearly so. The real trivalent ion has no moment in its ground state, since its orbital moment, which is left out here, cancels its spin. r²SCAN+rVV10 also puts its one empty majority-spin 4f level at or just above the Fermi level, which closes any real gap or makes it far too narrow.", "The magnetic order is undecided, since the lowest states are too close to rank with confidence.", "The band gap is indirect, from the zone-boundary point k = (0, 0, 0.5) to the zone-boundary point k = (0.5, 0, 0.5). Both edges of the gap belong to the majority spin. The least direct gap within one spin lies at the zone-boundary point k = (0, 0, 0.5). Here k is in the reciprocal axes of the conventional cell."]}, "run_times": {"relaxation_and_ground_state": ["The learned potential PET-OMat, first guess at the structure, which DFT may not use (42 atoms): 22 s on 4 vCPUs (Intel Xeon).", "r²SCAN+rVV10 single point, 24 runs (spin-polarised): from 12 s (42 atoms, 48 k-points, light settings) to 97 s (42 atoms, 96 k-points) on 16 vCPUs, summing to 11 min.", "r²SCAN+rVV10 relaxation, 5 runs (spin-polarised): from 32 s (42 atoms, 45 k-points, 2 steps) to 1.7 min (42 atoms, 45 k-points, 12 steps) on 16 vCPUs (AMD EPYC), summing to 5.7 min.", "r²SCAN+rVV10 single point with band energies, 2 runs (42 atoms, 96 k-points, spin-polarised): 60 s (bands at 90 k-points) and 2.6 min (bands at 184 k-points) on 16 vCPUs.", "Together these used 5.5 vCPU-hours."]}}